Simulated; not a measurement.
{"formula": "Ta2RuRh", "space_group": "C2/m", "property": "plasma frequency and Fermi velocity", "method": {"name": "r²SCAN", "program": "The DFT code and BoltzTraP2 26.3.1", "known_error": "In our tests on 28 metals, its plasma frequencies missed the measured ones by 13% in the median and were mostly too high, most of all in the magnets Fe and FeSn, at 1.7 and 2.6 times the measured."}, "notes": ["BoltzTraP2 interpolated the bands from 1241 irreducible k-points. The sums over the Fermi surface are at 300 K, without spin–orbit coupling. The plasma frequency is Drude's, unscreened. All electrons are taken to have one mean free path λ, which isn't calculated. Correlations that make electrons heavier are left out."], "structure": {"cell": {"a": 17.951, "b": 2.995, "c": 4.721, "beta": 93.8}, "sites": [["Ta", "4i", 0.0654, 0, 0.2675], ["Ta", "4i", 0.186, 0, 0.8702], ["Ru", "4i", 0.4421, 0, 0.239], ["Rh", "4i", 0.3139, 0, 0.6089]], "relaxed_in": "r²SCAN", "starting_structure": "a calculated one from the Alexandria database"}, "values": {"plasma_frequency_eV": 3.76, "rms_fermi_velocity_1e5_m_per_s": 3.97, "resistivity_times_mean_free_path_1e-16_ohm_m2": 15.1, "lowest_plasma_frequency_eV": 2.73, "highest_plasma_frequency_eV": 4.56, "resistivity_times_mean_free_path_along_best_axis_1e-16_ohm_m2": 11.0, "resistivity_times_mean_free_path_along_worst_axis_1e-16_ohm_m2": 26.3}, "ground_state": {"method": "r²SCAN", "program": "dft", "energy_above_hull_meV_per_atom": 78, "magnetic_order": "none"}, "notes_on_the_results": {"notes": ["The plasma frequency is 4.56 eV along b, 3.75 at 2° from the normal to the ab plane and 2.73 at 2° from a, with a root mean square of 3.76. On their own k-mesh, these sums have 0.54 states per eV and atom at the Fermi level.", "The resistivity times λ is 11.0 × 10⁻¹⁶ Ω m² along b, 14.4 at 2° from the normal to the ab plane and 26.3 at 2° from a, with a harmonic mean of 15.1."]}, "run_times": {"this_property": ["r²SCAN single point with band energies, 5 runs (8 atoms, 405 k-points): from 15 s (bands at 180 k-points) to 22 s (bands at 1,241 k-points) on 16 vCPUs (Intel Xeon), summing to 90 s.", "BoltzTraP2, band interpolation and Boltzmann transport, 3 runs (8 atoms, 9 bands): from 5 s (180 irreducible k-points) to 12 s (1,241 irreducible k-points) on 4 vCPUs (AMD EPYC), summing to 23 s.", "Together these used 26 vCPU-minutes."]}}